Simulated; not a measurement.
{"reaction": "AlCl2(StBu) → AlCl2(SH) + Me2C=CH2", "what": "Loss of an alkene from StBu in (tert-butanethiolato)dichloroaluminium, in the gas", "ligands": {"StBu": "tert-butanethiolato", "SH": "sulfanyl"}, "about": "Each species is calculated as one uncharged molecule in vacuum, in its lowest form found, whatever its form in a real solid, liquid or vapour. Molecules are chosen to fill series, and some have never been made.", "series": ["Loss of an alkene from StBu in MCl2(StBu), in the gas", "Loss of an alkene from X in AlCl2X, in the gas"], "method": {"program": "The DFT code, in Gaussian basis sets, with all electrons and scalar relativity (X2C).", "structures": "Shapes, conformers and spins were searched with the learned potential OrbMol-v2. The lowest few of each spin were then relaxed in PBE0-D3(BJ), which also gave the harmonic vibrations. That used x2c-TZVPPall on C and H, and the energies' basis on other atoms.", "energies": "Single points on those structures, each with a search for lower electronic states, in x2c-TZVPPall (quadruple zeta from K on) with added diffuse functions, and with no counterpoise correction. Open shells are unrestricted, and so is a singlet where that lowers it. Each species has the spin that is lowest in ωB97M-V, which is the main method. ωB97M(2) is a double hybrid.", "CCSD(T)": "On restricted Hartree–Fock orbitals, in x2c-TZVPPall, plus MP2's change on going to x2c-QZVPPall with added diffuse functions. Hf to Hg instead have cc-pwCVTZ-PP and cc-pwCVQZ-PP, with core potentials. The valence is correlated, with any shells just under it, and the rest is frozen. It isn't extrapolated to a complete basis.", "thermal_terms": "An ideal gas at 1 bar, of rigid rotors with PBE0-D3(BJ)'s unscaled harmonic vibrations. The entropy of modes under about 100 cm⁻¹ is damped by Grimme's formula. Only one conformer counts, so entropies and free energies of floppy molecules are rough. All the methods share these terms, and the spin–orbit shift.", "charges_and_bond_orders": "Intrinsic charges and spin populations come from the DFT code's own form of intrinsic atomic orbitals, and bond orders are Wiberg–Mayer indices in similar orbitals.", "spin_orbit_coupling": "Only degenerate radicals' first-order lowering is counted, from their PBE0 orbitals, or for a free atom from the DFT code's built-in PBE atom."}, "check_against_measurements": "This kind of step is unchecked, as the check had no such case. On 16 measured enthalpies of reductive elimination (of H2, CH4, SiH4 or a halogen, mostly from groups 13 and 14), ωB97M-V is off by a mean of 11 kJ/mol (3.7%), and passes the marks that were set beforehand.", "check_of_the_search": "Of 139 random reactions that were searched again, with 2.5 times the effort and other random starts, 0 of 263 species and 2 of 32 saddles came out over 4 kJ/mol lower. The largest fall in a barrier was 41 kJ/mol (13%). The reaction enthalpies moved by a mean of 0.1 kJ/mol (0.04%). That leaves out 1 whose repeat hadn't ended.", "products_less_reactants": {"enthalpy_at_298_K_kJ_per_mol": {"ωB97M-V": 69.5, "PBE0-D3(BJ)": 78.9, "r²SCAN-D4": 70.2, "ωB97M(2)": 73.2, "CCSD(T)": 69.6}, "agreement": "The 5 values agree on its sign. They span 9 kJ/mol, or 14% of ωB97M-V's.", "its_parts_kJ_per_mol": {"ωB97M-V electronic energy": 85.0, "spin–orbit shift": 0.0, "PBE0-D3(BJ) zero-point energy": -17.4, "heating to 298 K": 2.0}, "PBE0-D3(BJ)_entropy_at_298_K_J_per_mol_K": 189, "ωB97M-V_Gibbs_energy_at_1_bar_kJ_per_mol": {"298 K": 13, "500 K": -27, "700 K": -67}, "D3(BJ)_dispersion's_part_of_PBE0's_value_kJ_per_mol": 18.5}, "barrier": {"path": "One step, in the reactant's spin, in which a hydrogen moves from the alkyl group's second carbon to the ligand's donor atom, whose bond to that group breaks. No other mechanism was searched, and one may be faster.", "search": "It's the lowest found in 24 tries with the learned potential OrbMol-v2, refined in PBE0-D3(BJ). Only the potential's own saddle, which lies close by, was followed downhill to both sides.", "check_against_measurements": "This kind of step is unchecked, as the check had no such case. A check on 9 measured activation energies (of β-hydride elimination from alkyls of B, Al and Ga, and of the decay of SiH4, Si2H6 and GeH4) missed its marks, as only 5 gave a saddle in PBE0. With ωB97M-V added for such saddles, 9 of the same cases give one, and ωB97M-V is off by a mean of 10 kJ/mol (6.3%), and most on Si2H6, whose saddle lies under its products. Its changes between like molecules are 83% off, and too few are clear for a verdict.", "from_the_separate_reactants_to_the_saddle_without_tunnelling": {"enthalpy_at_298_K_kJ_per_mol": {"ωB97M-V": 198.7, "PBE0-D3(BJ)": 190.4, "r²SCAN-D4": 174.7, "ωB97M(2)": 208.9, "CCSD(T)": 214.5}, "agreement": "The 5 values agree on its sign. They span 40 kJ/mol, or 20% of ωB97M-V's.", "its_parts_kJ_per_mol": {"ωB97M-V electronic energy": 214.0, "spin–orbit shift": 0.0, "PBE0-D3(BJ) zero-point energy": -17.4, "heating to 298 K": 2.1}, "PBE0-D3(BJ)_entropy_at_298_K_J_per_mol_K": 27, "ωB97M-V_Gibbs_energy_at_1_bar_kJ_per_mol": {"298 K": 191, "500 K": 186, "700 K": 182}, "D3(BJ)_dispersion's_part_of_PBE0's_value_kJ_per_mol": 1.8}, "saddle_in_PBE0-D3(BJ)": {"imaginary_wavenumber_cm⁻¹": 780, "breaking": [{"bond": "C–H", "length_Å": 1.171, "order": 0.66}, {"bond": "S–C", "length_Å": 3.012, "order": 0.16}], "forming": [{"bond": "S–H", "length_Å": 2.123, "order": 0.15}], "moving_hydrogen's_intrinsic_charge_e": 0.26, "centre's_intrinsic_charge_e": 0.84, "atoms_Å": "Al 0.000 0.000 0.000; Cl -0.077 1.119 -1.819; Cl -1.437 -1.530 -0.024; C 3.139 2.428 -0.254; C 2.394 3.185 0.687; C 1.142 3.838 0.292; C 2.928 3.389 2.040; S 1.364 0.477 1.508; H 4.202 2.326 -0.050; H 2.654 1.428 0.116; H 2.866 2.544 -1.298; H 0.649 3.301 -0.519; H 1.433 4.822 -0.108; H 0.468 3.996 1.130; H 3.518 4.318 1.996; H 3.604 2.586 2.330; H 2.144 3.519 2.781"}}, "rates": {"method": "Transition-state theory for this one path, with no tunnelling or recrossing. It's capped where the step or its reverse would outrun the collisions of hard spheres 5 Å across. It's the forward rate alone, in the high-pressure limit, so a small molecule at a reactor's pressure can be far slower, and a surface far faster. The rates aren't checked against measurements, and an error of 10 kJ/mol changes one 8-fold at 300 °C. The methods share their entropies, whose error can be tenfold too, and isn't in the spread.", "200 °C": {"log10_of_the_rate_per_s": {"ωB97M-V": -7.6, "PBE0-D3(BJ)": -6.7, "r²SCAN-D4": -5.0, "ωB97M(2)": -8.7, "CCSD(T)": -9.4}, "spread_across_methods_in_powers_of_ten": 4.4, "in_ωB97M-V": {"set_by": "the saddle", "ΔH_kJ_per_mol": 199, "log10_of_the_prefactor_of_exp(−ΔH/RT)_per_s": 14.3}}, "300 °C": {"log10_of_the_rate_per_s": {"ωB97M-V": -3.7, "PBE0-D3(BJ)": -3.0, "r²SCAN-D4": -1.6, "ωB97M(2)": -4.7, "CCSD(T)": -5.2}, "spread_across_methods_in_powers_of_ten": 3.6, "in_ωB97M-V": {"set_by": "the saddle", "ΔH_kJ_per_mol": 199, "log10_of_the_prefactor_of_exp(−ΔH/RT)_per_s": 14.4}}, "400 °C": {"log10_of_the_rate_per_s": {"ωB97M-V": -1.0, "PBE0-D3(BJ)": -0.4, "r²SCAN-D4": 0.8, "ωB97M(2)": -1.8, "CCSD(T)": -2.2}, "spread_across_methods_in_powers_of_ten": 3.1, "in_ωB97M-V": {"set_by": "the saddle", "ΔH_kJ_per_mol": 199, "log10_of_the_prefactor_of_exp(−ΔH/RT)_per_s": 14.4}}}, "species": [{"species": "AlCl2(StBu)", "name": "(tert-butanethiolato)dichloroaluminium", "formula": "C4H9AlCl2S", "spin": "singlet", "starts_relaxed": {"by the learned potential": 32, "by DFT, until clearly higher": 1}, "in_PBE0-D3(BJ)": {"bonds_to_the_centre": [{"ligand": "Cl", "count": 2, "distances_Å": {"Al–Cl": 2.089}, "bond_order": 0.92, "relaxed_force_constant_N_per_m": 256, "ligand's_intrinsic_charge_e": -0.36}, {"ligand": "StBu", "count": 1, "distances_Å": {"Al–S": 2.148}, "bond_order": 1.1, "relaxed_force_constant_N_per_m": 241, "ligand's_intrinsic_charge_e": -0.19}], "angles_degrees": {"Cl–Al–Cl": [117], "Cl–Al–S": [116, 126]}, "centre's_charge_e": {"intrinsic": 0.91, "Bader": 2.34}, "dipole_moment_D": 2.94, "highest_filled_level_eV": -7.5, "orbital_gap_eV": 6.48, "zero_point_energy_kJ_per_mol": 334.7, "entropy_at_298_K_J_per_mol_K": 438, "strongest_harmonic_infrared_bands_[cm⁻¹,km/mol]": [[595, 196], [611, 139], [1184, 69], [3046, 65], [3123, 44]], "atoms_Å": "Al 0.000 0.000 0.000; Cl 0.055 0.673 -1.977; Cl -1.210 -1.643 0.410; C 3.090 1.827 0.017; C 2.073 2.284 1.049; C 1.159 3.361 0.489; C 2.783 2.795 2.297; S 1.073 0.837 1.663; H 3.731 2.670 -0.257; H 3.722 1.033 0.415; H 2.606 1.468 -0.892; H 0.649 3.024 -0.414; H 1.755 4.240 0.226; H 0.411 3.661 1.222; H 3.401 3.655 2.031; H 3.430 2.028 2.726; H 2.068 3.109 3.059"}}, {"species": "AlCl2(SH)", "name": "dichloro(sulfanyl)aluminium", "formula": "HAlCl2S", "spin": "singlet", "starts_relaxed": {"by the learned potential": 24, "by DFT, until clearly higher": 3}, "in_PBE0-D3(BJ)": {"bonds_to_the_centre": [{"ligand": "Cl", "count": 2, "distances_Å": {"Al–Cl": 2.079}, "bond_order": 0.95, "relaxed_force_constant_N_per_m": 269, "ligand's_intrinsic_charge_e": -0.36}, {"ligand": "SH", "count": 1, "distances_Å": {"Al–S": 2.157}, "bond_order": 1.06, "relaxed_force_constant_N_per_m": 242, "ligand's_intrinsic_charge_e": -0.24}], "angles_degrees": {"Cl–Al–Cl": [120], "Cl–Al–S": [119, 121]}, "centre's_charge_e": {"intrinsic": 0.95, "Bader": 2.35}, "dipole_moment_D": 1.02, "highest_filled_level_eV": -8.28, "orbital_gap_eV": 6.99, "zero_point_energy_kJ_per_mol": 34.0, "entropy_at_298_K_J_per_mol_K": 338, "strongest_harmonic_infrared_bands_[cm⁻¹,km/mol]": [[194, 24], [268, 10], [581, 101], [603, 161], [691, 52]], "atoms_Å": "Al 0.000 0.000 0.000; Cl -0.709 1.190 -1.550; Cl 1.936 -0.744 -0.067; S -1.245 -0.484 1.694; H -2.277 0.221 1.196"}}, {"species": "Me2C=CH2", "name": "isobutene", "formula": "C4H8", "smiles": "C=C(C)C", "spin": "singlet"}], "run_times": ["search over shapes, conformers and spins, with the learned potential OrbMol-v2, 3 runs (5 to 17 atoms): 18 to 80 s each on 4 vCPUs (AMD EPYC, Intel Xeon).", "PBE0-D3(BJ) relaxations and vibrations, in the DFT code (17 atoms): 168 s on 8 vCPUs (AMD EPYC).", "single points in four functionals, with PBE0's charges and bond orders, in the DFT code, 2 runs (17 atoms): 82 to 324 s each on 8 vCPUs (AMD EPYC).", "PBE0-D3(BJ) relaxations and vibrations, in the DFT code, 2 runs (5 to 12 atoms): 16 to 130 s each on 4 vCPUs (AMD EPYC).", "single points in four functionals, with PBE0's charges and bond orders, in the DFT code, 2 runs (5 to 12 atoms): 28 to 53 s each on 4 vCPUs (AMD EPYC).", "CCSD(T) in a triple-zeta basis, and MP2 in a quadruple-zeta one, in the DFT code, 2 runs (17 atoms): 363 to 365 s each on 16 vCPUs (AMD EPYC).", "CCSD(T) in a triple-zeta basis, and MP2 in a quadruple-zeta one, in the DFT code, 2 runs (5 to 12 atoms): 16 to 18 s each on 8 vCPUs (AMD EPYC).", "search for the saddle point, with the learned potential OrbMol-v2 (17 atoms): 208 s on 4 vCPUs (Intel Xeon).", "PBE0-D3(BJ) saddle search and vibrations, in the DFT code (17 atoms): 207 s on 8 vCPUs (AMD EPYC)."]}